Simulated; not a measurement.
{"formula": "Ca2NiNbO6", "space_group": "P2_1/m", "property": "relaxed structure and formation energy", "method": {"name": "r²SCAN", "program": "dft", "known_error": "On oxides and halides in our tests, it missed measured formation enthalpies by 0.07 eV per atom and volumes by 1% on average."}, "notes": ["A learned potential took the relaxation's first steps, and DFT finished it. No distortion of lower symmetry was looked for, except any that an order of spins or orbitals brings, so the crystal may be unstable against one.", "The hull is built from a list of measured and predicted phases of these elements, in the same method. Most of those were relaxed by a learned potential and then loosely by DFT, which in a few left the potential's cell as it was.", "In our tests the cohesive energies of 22 transition metals missed by 0.4 eV per atom on average, and a compound carries its elements' errors in proportion.", "The states at the Fermi level are averaged over about 0.1 eV.", "A label such as Ca1 counts that element's sites, in the structure's order.", "Our list of phases has no other structure of this formula, so none was compared.", "Without a U, r²SCAN can turn an insulating oxide or halide with moments into a metal.", "r²SCAN can give a metal moments that are too large, or that the real one lacks, and can choose the wrong order."], "caution": "Some of these results are doubtful; see the notes after them.", "structure": {"cell": {"a": 5.36, "b": 7.692, "c": 5.499, "beta": 90.89}, "sites": [["Ca", "2e", 0.0091, 0.25, 0.4362], ["Ca", "2e", 0.4851, 0.25, 0.9614], ["Ni", "2a", 0, 0, 0], ["Nb", "2d", 0.5, 0, 0.5], ["O", "2e", 0.5863, 0.25, 0.5244], ["O", "2e", 0.911, 0.25, 0.0236], ["O", "4f", 0.2105, 0.0415, 0.7056], ["O", "4f", 0.2913, 0.0437, 0.2091]], "relaxed_in": "r²SCAN", "before_relaxation": {"source": "a calculated one from the Open Quantum Materials Database", "space_group": "P2_1/m", "cell": {"a": 5.389, "b": 7.677, "c": 5.579, "beta": 91.08}, "sites": [["Ca", "2e", 0.012, 0.25, 0.4307], ["Ca", "2e", 0.4797, 0.25, 0.9538], ["Ni", "2a", 0, 0, 0], ["Nb", "2d", 0.5, 0, 0.5], ["O", "2e", 0.5982, 0.25, 0.532], ["O", "2e", 0.903, 0.25, 0.0267], ["O", "4f", 0.2065, 0.046, 0.7011], ["O", "4f", 0.2972, 0.05, 0.2069]]}}, "values": {"formation_energy_eV_per_atom": -2.661, "energy_above_hull_meV_per_atom": 42, "cohesive_energy_eV_per_atom": 5.89, "band_gap_eV": 0.0, "states_at_fermi_level_per_eV_per_atom": 0.14, "unenhanced_sommerfeld_coefficient_mJ_per_K2_per_mol_of_atoms": 0.33, "density_g_per_cm3": 4.8, "volume_Å3_per_atom": 11.33, "magnetic_order": "antiferromagnetic", "kind_of_order_is_decided_in_this_method": false, "net_moment_μB_per_formula_unit": 0.0, "dimensions_of_bonding": 3, "is_polar": false, "nearest_neighbours_Å": {"Ni–O": 1.95, "Nb–O": 1.96, "Ca–O": 2.3}, "neighbours": {"Ca1": "8 O at 2.32 to 2.64 Å [1 more O at 3.12 Å]", "Ca2": "8 O at 2.30 to 2.73 Å [2 more O at 3.10 to 3.13 Å]", "Ni": "6 O (2 at 1.95, 2 at 1.99 and 2 at 2.01 Å) [NiO₆ octahedron]", "Nb": "6 O (2 at 1.96, 2 at 1.97 and 2 at 1.98 Å) [NbO₆ octahedron]", "O1": "2 Nb at 1.98 Å (152° apart) and 2 Ca at 2.32 and 2.47 Å", "O2": "2 Ni at 1.99 Å (151° apart) and 2 Ca at 2.30 and 2.32 Å", "O3 and O4": "1 Nb at 1.96 to 1.97 Å, 1 Ni at 1.95 to 2.01 Å (Nb–O–Ni 153 to 154°) and 3 Ca at 2.34 to 2.73 Å"}, "shortest_distances_of_other_pairs_Å": {"Ca–Ni": 3.07, "Ca–Nb": 3.19, "Ca–Ca": 3.68, "Ni–Nb": 3.81, "Ni–Ni": 3.85, "Nb–Nb": 3.85}, "lowest_mixture_of_other_formulas": [{"formula": "Ca4Nb2O9", "space_group": "P2_1/c", "share_of_atoms": 0.675, "formation_energy_eV_per_atom": -3.243, "structure_is_from": "the Materials Project"}, {"formula": "Ni3O4", "space_group": "Fd-3m", "share_of_atoms": 0.14, "formation_energy_eV_per_atom": -1.127, "structure_is_by_analogy": true}, {"formula": "CaNi4O8", "space_group": "R-3m", "share_of_atoms": 0.13, "formation_energy_eV_per_atom": -1.386, "structure_is_from": "the Materials Project"}, {"formula": "Ca2Nb2O7", "space_group": "P2_1", "share_of_atoms": 0.055, "formation_energy_eV_per_atom": -3.2, "structure_is_from": "the Materials Project"}], "energy_above_that_mixture_meV_per_atom": 42}, "notes_on_the_results": {"notes": ["In r²SCAN+U the crystal comes out ferromagnetic instead.", "The formation energy is relative to fcc Ca, ferromagnetic fcc Ni, bcc Nb and O₂ molecules.", "The magnetic order is undecided, since the lowest states are too close to rank with confidence.", "Its electrons could fill whole bands, but these overlap the next by at least 0.72 eV."]}, "run_times": {"relaxation_and_ground_state": ["The learned potential PET-OMat, first guess at the structure, which DFT may not use (20 atoms): 8 s on 4 vCPUs (AMD EPYC).", "r²SCAN single point, 2 runs (20 atoms): 21 s (108 k-points, light settings) and 51 s (36 k-points, spin-polarised) on 4 vCPUs (Intel Xeon).", "r²SCAN single point, 21 runs (spin-polarised): from 17 s (40 atoms, 54 k-points, light settings) to 3.2 min (40 atoms, 240 k-points) on 16 vCPUs, summing to 22 min.", "r²SCAN relaxation, 2 runs (spin-polarised, 8 steps): 5.4 min (20 atoms, 168 k-points) and 5.7 min (40 atoms, 105 k-points) on 16 vCPUs.", "r²SCAN single point with band energies (40 atoms, 240 k-points, bands at 134 k-points, spin-polarised): 3.8 min on 16 vCPUs (Intel Xeon).", "Together these used 9.9 vCPU-hours."]}}